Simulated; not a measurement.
{"formula": "Co5Pt6Cu", "space_group": "Cmmm", "property": "magnetocrystalline anisotropy and orbital moments", "method": {"name": "r²SCAN with spin–orbit coupling, in the projected form, by second variation, summed by tetrahedra", "program": "dft", "known_error": "On 20 ferromagnetic metals in our tests, given their measured structures and orders, it had the measured easy direction for 16 and the anisotropy constant within a factor of two for 10, but another order can reverse its sign. r²SCAN has no unique form for spins that can tilt. On 60 random magnets with small cells, in the DFT code but with smearing, older PAW data and coarser k-meshes, the spin–orbit part in its multicollinear form, which we trust less, differed from the projected form's by a median of 21%, and had the other sign for 6. In the projected form, second variation came within 10% of self-consistent runs for 56 of the 58 of those that had both."}, "notes": ["The anisotropy is for 0 K, and includes the dipolar energy. We haven't tested the orbital moments against measurements.", "An element's sites are numbered as they come in the structure.", "The remaining notes are on the crystal's structure and ground state.", "r²SCAN puts the magnetic metals Cr, Fe and Co too low in energy beside many of their compounds, so one that has been made can seem unstable, most of all where that element is among its competing phases.", "r²SCAN can give a metal moments that are too large, or that the real one lacks, and can choose the wrong order."], "caution": "Some of these results are doubtful; see the notes after them.", "values": {"anisotropy_constant_MJ_per_m3": 0.08, "anisotropy_energy_meV_per_magnetic_atom": 0.016, "hard_axis": "a", "direction_is_clear_of_the_k_point_error": false, "spin_magnetisation_T": 0.91, "orbital_moments_μB": {"spins along b": {"Co1": 0.06, "Co2": 0.066, "Co3": 0.097, "Pt1": 0.072, "Pt2": 0.098, "Cu": -0.006}, "spins along c": {"Co1": 0.106, "Co2": 0.092, "Co3": 0.092, "Pt1": 0.068, "Pt2": 0.077, "Cu": 0.0}}}, "structure": {"cell": {"a": 3.754, "b": 11.642, "c": 7.382}, "sites": [["Co", "2a", 0, 0, 0], ["Co", "4i", 0, 0.333, 0], ["Co", "4j", 0, 0.3262, 0.5], ["Pt", "4l", 0, 0.5, 0.2528], ["Pt", "8n", 0, 0.1664, 0.2477], ["Cu", "2d", 0, 0, 0.5]], "relaxed_in": "r²SCAN", "starting_structure": "a calculated one from the Alexandria database"}, "ground_state": {"method": "r²SCAN", "program": "dft", "energy_above_hull_meV_per_atom": 14, "magnetic_order": "ferromagnetic"}, "notes_on_the_results": {"notes": ["Spin–orbit coupling is added to the collinear state by second variation. In r²SCAN the spin moments within atomic spheres are Co1 2.23, Co2 2.21, Co3 2.23, Pt1 0.30, Pt2 0.36, Cu 0.07 μB. The magnetic atoms are taken to be those of Co1, Co2 and Co3.", "The easiest direction comes out as b. Spins along c cost 0.016 meV per magnetic atom more, and along a, the hardest, 0.677. The barrier between the first two is K = 0.080 MJ/m³, to within about 0.121 from the k-points and how they are summed. K is too near its error, so which direction is easier isn't settled.", "In meV per magnetic atom, the energy along c less that along b is made of −0.0086 from spin–orbit coupling in second variation with smearing, +0.0102 from removing the smearing and +0.0145 from the dipolar fields between the atoms (without a sample's shape). Half the change in each element's spin–orbit energy is Co +0.3681, Pt −0.4017, Cu +0.0007. That splits what two elements cause together equally between them, and would add up to the first part if second order were exact. The shares leave out what removing the smearing adds, so they are at best a rough guide to which element causes the anisotropy.", "Orbital moments are means over a site's atoms, projected on orthogonalised (Löwdin) atomic orbitals, in second variation, and positive where parallel to the atom's spin.", "The anisotropy field 2|K|/M would be 0.221 T and the hardness 0.35, but no field, magnetic hardness or energy product is given as a value, since K's sign isn't settled.", "The elements' parts nearly cancel, so second variation may be far off a self-consistent result.", "The dipolar part is summed over the spin density of the run without spin–orbit coupling. It leaves out each atom's field on itself, taking an atom to be all the points that lie nearest to it. With touching spheres as the atoms, it would be +0.0140 meV per magnetic atom, in place of +0.0145.", "In its projected form, r²SCAN sees the spin density only along the direction that is being tested, so a tilt of the spins away from that direction has no exchange field.", "The finest k-mesh has 8,100 points. The directions' energies are summed on it by tetrahedra, which have no smearing but converge more slowly with the k-mesh. The density, the spin and orbital moments and the elements' shares have a Gaussian smearing of 0.1 eV. The PAW data and the cutoff, of 627 eV, are the defaults of the DFT code."]}, "run_times": {"this_property": ["r²SCAN single point (12 atoms, 300 k-points, spin-polarised): 91 s on 8 vCPUs (Intel Xeon).", "NumPy and SciPy, dipolar sum over the spin density: 9 s on 8 vCPUs (Intel Xeon).", "r²SCAN single point with force-theorem magnetic anisotropy, continued from the converged state, 2 runs (12 atoms, 300 k-points, spin-polarised): 13 min (2,400-point k-mesh for the non-self-consistent bands) and 31 min (8,100-point k-mesh for the non-self-consistent bands) on 8 vCPUs (Intel Xeon).", "Together these used 6.1 vCPU-hours."]}}